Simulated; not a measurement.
{"formula": "Cu3InTiTe4", "space_group": "P2_1/m", "property": "point defect", "of": {"defect": "Te vacancy", "site": ["Te", "2e", 0.5326, 0.25, 0.5273]}, "method": {"name": "DD-RSH-CAM supercell at one k-point, with the atoms held where r²SCAN+rVV10 left them after a search in PBEsol, and corrected for its size", "program": "VASP 6.6.1, with our DFT code for the band gap and the permittivities, and pydefect 0.10.1 for the correction", "known_error": "Seven anion vacancies' levels were 0.2 eV from measured ones on average."}, "notes": ["The remaining notes are on the crystal's structure and ground state.", "r²SCAN+rVV10 puts Cu's and Ag's filled d levels too high, so such a compound's gap is typically 0.6 to 1.1 eV too narrow, and can close."], "caution": "Some of these results are doubtful; see the notes after them.", "values": {"host_band_gap_eV": 1.0, "stable_charges": [1, 0], "further_charges_may_be_stable": true, "transition_levels": [{"charges": "+1/0", "above_valence_band_eV": null, "below_conduction_band_eV": null}]}, "structure": {"cell": {"a": 5.996, "b": 8.028, "c": 10.126, "beta": 105.12}, "sites": [["Cu", "2e", 0.1653, 0.25, 0.3146], ["Cu", "4f", 0.2123, 0.009, 0.4991], ["In", "2e", 0.7214, 0.25, 0.9084], ["Ti", "2e", 0.6513, 0.25, 0.2905], ["Te", "2e", 0.2944, 0.25, 0.0847], ["Te", "2e", 0.5326, 0.25, 0.5273], ["Te", "4f", 0.1049, 0.0146, 0.7305]], "relaxed_in": "r²SCAN+rVV10", "starting_structure": "a calculated one from the Open Quantum Materials Database"}, "ground_state": {"method": "r²SCAN+rVV10", "program": "our DFT code", "energy_above_hull_meV_per_atom": 125, "magnetic_order": "none"}, "notes_on_the_results": {"notes": ["By its imaginary polar vibration the perfect crystal would distort at 0 K, and these numbers are for the undistorted form.", "Charges from +2 to −2 were calculated, in a supercell of 54 atoms whose images lie 10.0 Å apart. There, at one mean-value k-point, away from Γ, VASP relaxed 15 defect structures with PBEsol, and then, with r²SCAN+rVV10, the best at each charge that the defect held. A relaxation stops, often at its first step in the second functional, once it is predicted to gain under 4 meV more in the first or 8 meV in the second, and that gain is counted. One that runs out of steps may have up to 50 meV left. The size correction (after Kumagai and Oba) uses a static permittivity taken as 25 to 65 by axis. In our DFT code's perturbation theory with r²SCAN a polar vibration is imaginary, at 40i cm⁻¹, so the crystal has no static permittivity of its own, and that vibration is taken as real and very soft. Of three sites it is on the one that is lowest at a charge of +2, by 1.13 and 1.90 eV in PBEsol. Its other charges were started only there, and on another site its levels may differ.", "VASP then ran DD-RSH-CAM on five of the defect's structures and on the perfect cell, with the atoms held. Those are the states that were stable in r²SCAN or might become so, and the hybrid hasn't tested any other charge. The valence-band top is the perfect cell's highest level, moved by r²SCAN's step from its k-point to the true top, and the gap of 1.0 eV is DD-RSH-CAM's by our DFT code. These values leave out spin–orbit coupling, which narrows the ground state's gap by 0.02 eV. DD-RSH-CAM's share of exact exchange falls from 100% at short range to 8% at long range, which is the inverse of the crystal's electronic permittivity, and is half way between at 0.4 Å. Where a band edge is made of d levels whose shell isn't full, DD-RSH-CAM's gap can be far too wide: by 1 to 3 eV in the monoxides from MnO to NiO (Liu et al., 2020, J. Phys.: Condens. Matter 32, 015502). In our tests it is 0.7 eV too wide in TiO₂, whose shell is empty, and in LiCoO₂, whose cobalt has no moment, it is 6.5 eV where HSE06 gives 4.2. In our tests DD-RSH-CAM gives Cu₂O its measured gap, but makes those of CuCl, CuBr and CuI 0.5 to 0.8 eV too wide.", "As the Fermi level rises through the gap, the defect's charge goes from +1 to 0. (+1/0) isn't settled: at a charge of 0, a further electron may well be held like the one before it, but this method can't show by how much. It isn't known whether the defect can turn negative.", "Counting from the valence-band top, the study from r²SCAN+rVV10's energies, in HSE06's gap of 0.9 eV, has (+2/+1) at 0.46 eV; (+1/0) at 0.82 eV. That puts (+2/+1) 0.49 eV and (+1/0) 0.13 eV below HSE06's conduction-band bottom.", "At a charge of +1, with one unpaired electron and 83% of the atoms' spin on one Ti, one Te atom nearby moves 4.5 Å, into the empty site (so that the vacancy is then on that atom's site), and then has 3 Cu at 2.56 to 2.62 Å and 1 Ti at 2.62 Å.", "At a charge of +2, 0 and −2 at least one starting structure didn't settle, or rearranged the whole cell, and is left out.", "These further numbers aren't settled. By DD-RSH-CAM's own states, at +2, +1, 0 and −2, (+1/0) lies 0.85 eV inside the conduction band.", "At a charge of +1 the vacancy has moved from the site that is named to a neighbouring one, which may be of another kind. Only the nearest neighbours are listed, so longer bonds may be left out."]}, "run_times": {"this_property": ["Our DFT code, r²SCAN DFPT permittivity and Born charges with their ground state (18 atoms, 54 k-points, further k-points of its own for the field's response): 4.8 min on 16 vCPUs (Intel Xeon).", "Our DFT code, RPA@r²SCAN dielectric matrix at one q-point with its ground state (18 atoms, 2 k-points, 1,963 empty bands, 150 eV screening cutoff): 2.8 min on 16 vCPUs (Intel Xeon).", "Our DFT code, DD-RSH-CAM single point (18 atoms, 36 k-points): 3.6 min on 32 vCPUs (Intel Xeon).", "Our DFT code, DD-RSH-CAM's screened stand-in single point with band energies (18 atoms, 36 k-points, bands at 4 k-points): 3.2 min on 32 vCPUs (AMD EPYC).", "Our DFT code, r²SCAN single point (18 atoms, 24 k-points): 23 s on 4 vCPUs (Intel Xeon).", "Our DFT code, r²SCAN single point (18 atoms, 90 k-points): 14 s on 16 vCPUs (AMD EPYC).", "Our DFT code, r²SCAN single point with band energies, 4 runs (18 atoms, 54 k-points): from 9 s (bands at 10 k-points) to 33 s (bands at 102 k-points) on 16 vCPUs, summing to 71 s.", "Our DFT code, r²SCAN single point with band energies (18 atoms, 40 k-points, bands at 4 k-points): 43 s on 4 vCPUs (Intel Xeon).", "Our DFT code, HSE06 single point with band energies (18 atoms, 36 k-points, bands at 4 k-points): 7.8 min on 32 vCPUs (Intel Xeon).", "Our DFT code, HSE06 single point (18 atoms, 36 k-points): 4.8 min on 32 vCPUs (Intel Xeon).", "Our DFT code, r²SCAN DFPT Γ-point phonons, permittivity and Born charges with their ground state (18 atoms, 54 k-points, further k-points of its own for the field's response): 3.8 min on 16 vCPUs (AMD EPYC).", "pydefect, finite-size charge corrections, 25 runs: 2 to 4 s each on 4 vCPUs, summing to 63 s.", "Its runs, timed or not, include those on the perfect crystal, and the semilocal search for the defect's structures."]}}